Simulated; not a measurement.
{"property": "binding energies and charge levels of a defect pair", "host": "silicon", "formula": "Si", "space_group": "Fd-3m", "defect": "Sn on a site of Si next to an interstitial Si", "symbol": "Sn_Si–Si_i", "method": "The defects' values and the gaps are calculated by DFT, and not measured. The main ones are the hybrid HSE06's, with r²SCAN's beside them where those were obtained. The program is the DFT code, a plane-wave PAW code, at 420 eV, with one mean-value k-point in each supercell. In every functional the cell is held at r²SCAN's lattice, and the host's sites and the distances between them are r²SCAN's. At each charge r²SCAN relaxed many starts in the small cell (sites, bonds made or broken, spins and random moves), and the best of those in the main cell. HSE06 then relaxed the best few at the charges that might be stable, with further starts where a carrier might settle on one atom. In the main cell the lowest states' energies add r²SCAN's change from that k-point to a 2×2×2 mesh. Charged cells have Kumagai and Oba's correction (Phys. Rev. B 89, 195205), by our own code, with the static permittivity. Band edges are the perfect crystal's in the same functional, a hybrid's from a coarse mesh plus r²SCAN's change to a fine one, and they aren't shifted to the measured gap. As a check of the size, r²SCAN's lowest structures were relaxed again in the large cell. There is no spin–orbit coupling, dispersion term or vibrational energy. Each run's spin is collinear and fixed. Open shells with no net spin were tried only on dangling bonds in a covalent crystal, or where some moments had turned over by themselves. Holes on separate anions were mostly tried only with parallel spins, so their net spin is undecided.", "known_error": "Against 60 measured levels of pairs, most of them in Si and none a deep one in an oxide, this method's HSE06 missed by 0.09 eV on average and by at most 0.42, so close levels or spins may be in the wrong order, and 14 of the 60 came out metastable or at or beyond a band's edge. Against 18 measured binding energies HSE06 missed by 0.21 eV on average and by at most 0.74, nearly always binding too strongly. Other functionals' values weren't checked against measurements. Levels in wide-gap oxides and nitrides are probably less sure, since they move with the share of exact exchange. The large cell moved about 95% of r²SCAN's levels and bindings by 0.09 eV or less, though it tends to move a layered host's further. Searching 61 defects again, with three times the random moves, found a lower state in HSE06 for 5 of them, by 0.2 to 0.5 eV, and at 7 of 183 stable charges.", "definitions": "The two parts are nearest neighbours of their kinds of site, and an interstitial lies beside its partner or on an atom beside it. A binding energy is the separate parts' energy less the pair's, so it's positive where they attract. At a fixed charge the parts share it in the cheapest way that their counted states allow, which may leave a hole (h⁺) or an electron (e⁻) to the crystal. At a given Fermi level each has its own stable charge, and electrons come and go at that level. A neutral defect is the lowest of its neutral state and its charged ones with their carriers given to the crystal, at the band's edge or self-trapped. Each charge has the lowest sites, shape and spin that were found for it, so a level may join states on unlike sites. Levels are thermodynamic. Stable charges, structures and unlabelled values are HSE06's. A level at or just beyond an edge is of a localised state, and may lie inside the real gap, above all where HSE06's is too narrow. Another functional's values are for the same charges, from its own valence band, and may lie outside its own gap. They're left out where no such state was obtained in it, or its lowest isn't counted. A state isn't counted if a carrier has over 30% of its weight spread on the far half of the atoms, so shallow, hydrogen-like levels are missing, and such a donor or acceptor shows as charged across the gap. Nor is one in which the host breaks down at an extreme charge, by joining its anions with more holes than the parts bring or by further atoms leaving their sites, though most that have a milder charge's shape do count, as do most pairs with v_O at +2. Such states weren't searched in full. A state's energy is its cell's less the perfect cell's, with its electrons exchanged at the valence band's top and no reservoir for its atoms. Its nearest atoms are in Å from its middle. An atom's moment is the spin in its share of the cell, which can be a neighbour's dangling bond's. A small v is a vacancy.", "notes_with_values_in_HSE06_unless_they_name_another_method": [], "band_gap_eV": {"HSE06": 1.14, "r2SCAN": 0.77}, "binding_energies": {"at_fixed_charge": [{"reaction": "Sn_Si(0) + Si_i(+2) → Sn_Si–Si_i(+2)", "binding_eV": {"HSE06": 0.11, "r2SCAN": 0.1, "r2SCAN_in_the_large_cell": 0.11}}, {"reaction": "Sn_Si(0) + Si_i(0) → Sn_Si–Si_i(0)", "binding_eV": {"HSE06": -0.05, "r2SCAN": -0.07, "r2SCAN_in_the_large_cell": -0.06}}, {"reaction": "Sn_Si(0) + Si_i(-1) → Sn_Si–Si_i(-1)", "binding_eV": {"HSE06": -0.07, "r2SCAN": -0.05, "r2SCAN_in_the_large_cell": -0.05}}], "by_fermi_level_in_HSE06": [{"fermi_level": "the valence band's top", "reaction": "Sn_Si(0) + Si_i(+2) → Sn_Si–Si_i(+2)", "binding_eV": {"HSE06": 0.11}}, {"fermi_level": "mid-gap", "reaction": "Sn_Si(0) + Si_i(+2) → Sn_Si–Si_i(+2)", "binding_eV": {"HSE06": 0.11}}, {"fermi_level": "the conduction band's bottom", "reaction": "Sn_Si(0) + Si_i(-1) → Sn_Si–Si_i(-1)", "binding_eV": {"HSE06": -0.07}}], "between_neutral_defects_in_HSE06": {"binding_eV": {"HSE06": -0.05}, "with_their_carriers_in_the_crystal": []}}, "stable_charges_in_HSE06": [2, 0, -1], "charge_transition_levels": [{"transition": "(+2/0)", "above_valence_band_eV": {"HSE06": 0.74, "r2SCAN": 0.52, "r2SCAN_in_the_large_cell": 0.52}, "below_conduction_band_in_HSE06_eV": 0.41}, {"transition": "(0/-1)", "above_valence_band_eV": {"HSE06": 1.12, "r2SCAN": 0.81, "r2SCAN_in_the_large_cell": 0.78}, "below_conduction_band_in_HSE06_eV": 0.02}], "levels_of_metastable_charges_between": [{"transition": "(+2/+1)", "above_valence_band_eV": {"HSE06": 0.74, "r2SCAN": 0.47, "r2SCAN_in_the_large_cell": 0.47}, "below_conduction_band_in_HSE06_eV": 0.41}, {"transition": "(+1/0)", "above_valence_band_eV": {"HSE06": 0.73, "r2SCAN": 0.58, "r2SCAN_in_the_large_cell": 0.58}, "below_conduction_band_in_HSE06_eV": 0.41}], "parts_alone": {"Sn_Si": {"stable_charges_in_HSE06": [0], "charge_transition_levels": []}, "Si_i": {"stable_charges_in_HSE06": [2, 0, -1], "charge_transition_levels": [{"transition": "(+2/0)", "above_valence_band_eV": {"HSE06": 0.66, "r2SCAN": 0.44, "r2SCAN_in_the_large_cell": 0.44}, "below_conduction_band_in_HSE06_eV": 0.49}, {"transition": "(0/-1)", "above_valence_band_eV": {"HSE06": 1.1, "r2SCAN": 0.83, "r2SCAN_in_the_large_cell": 0.8}, "below_conduction_band_in_HSE06_eV": 0.04}], "levels_of_metastable_charges_between": [{"transition": "(+2/+1)", "above_valence_band_eV": {"HSE06": 0.69, "r2SCAN": 0.42, "r2SCAN_in_the_large_cell": 0.42}, "below_conduction_band_in_HSE06_eV": 0.45}, {"transition": "(+1/0)", "above_valence_band_eV": {"HSE06": 0.62, "r2SCAN": 0.46, "r2SCAN_in_the_large_cell": 0.45}, "below_conduction_band_in_HSE06_eV": 0.53}]}}, "states": [{"method": "HSE06, with r²SCAN's change to the finer mesh in its energy", "charge": 2, "stable_for_fermi_levels_eV": [0.0, 0.74], "net_spin_μB": 0, "structure": "One Si lies between the sites, with 9 Si at 2.47 to 2.83 Å and 1 Sn at 2.84 Å. One Sn lies on a 4-fold site of Si, with 5 Si at 2.52 to 2.84 Å. Those two atoms are 2.84 Å apart.", "energy_eV": {"HSE06": -6025.014}, "of_which_Kumagai_Oba_correction_eV": 0.59, "nearest_atoms": ["Si 0.00 1.42 0.00", "Sn 0.00 -1.42 0.00", "Si 1.50 0.15 1.50", "Si -1.50 0.15 -1.50", "Si -1.42 2.90 1.41", "Si 1.42 2.90 -1.42", "Si 1.51 -2.77 -1.51", "Si -1.51 -2.77 1.51", "Si -0.01 1.50 2.79", "Si 2.80 1.50 -0.01", "Si -2.80 1.50 0.00", "Si 0.01 1.50 -2.80", "Si 0.00 4.25 0.00"], "next_state_found": {"method": "HSE06, with r²SCAN's change to the finer mesh in its energy", "higher_by_eV": {"HSE06": 0.16}, "net_spin_μB": 0, "structure": "One Si lies between the sites, with 9 Si at 2.49 to 2.83 Å and 1 Sn at 2.63 Å. One Sn lies on a 4-fold site of Si, with 5 Si at 2.50 to 2.63 Å. Those two atoms are 2.63 Å apart."}}, {"method": "HSE06, with r²SCAN's change to the finer mesh in its energy", "charge": 1, "stable_for_fermi_levels_eV": null, "net_spin_μB": 1, "structure": "One Si lies between the sites, with 9 Si at 2.43 to 3.06 Å and 1 Sn at 2.68 Å. One Sn lies on a 4-fold site of Si, with 5 Si at 2.52 to 2.68 Å. Those two atoms are 2.68 Å apart. Its largest moments, in μB, are 0.28 on Si.", "energy_eV": {"HSE06": -6024.277}, "of_which_Kumagai_Oba_correction_eV": 0.199}, {"method": "HSE06, with r²SCAN's change to the finer mesh in its energy", "charge": 0, "stable_for_fermi_levels_eV": [0.74, 1.12], "net_spin_μB": 0, "structure": "One Si lies between the sites, with 6 Si at 2.29 to 2.95 Å. One Si lies between the sites, with 5 Si at 2.32 to 2.94 Å and 1 Sn at 2.91 Å. One Sn lies on a 4-fold site of Si, with 5 Si at 2.54 to 2.91 Å. A 4-fold site of Si is empty, 1.37 Å from the Si, 1.34 Å from the Si and 3.87 Å from the Sn.", "energy_eV": {"HSE06": -6023.542}, "of_which_Kumagai_Oba_correction_eV": 0, "nearest_atoms": ["Si 1.56 0.38 0.86", "Si -0.16 0.34 -0.80", "Sn -2.07 -1.72 -0.07", "Si 2.15 2.49 1.52", "Si -0.85 2.46 -1.44", "Si -0.63 -0.30 1.57", "Si 2.10 -0.48 -1.42", "Si -0.57 -3.21 -1.47", "Si -3.55 -0.22 -1.49", "Si -3.51 -3.17 1.48", "Si 3.48 1.06 2.83", "Si -2.14 1.09 -2.84", "Si 3.44 -1.74 0.03", "Si 0.73 -1.75 2.79", "Si 0.70 -1.76 -2.80"], "next_state_found": {"method": "HSE06, with r²SCAN's change to the finer mesh in its energy", "higher_by_eV": {"HSE06": 0.09}, "net_spin_μB": 0, "structure": "One Si lies between the sites, with 5 Si at 2.31 to 2.88 Å and 1 Sn at 2.69 Å. One Sn lies on a 4-fold site of Si, with 5 Si at 2.52 to 2.70 Å. One Si lies between the sites, with 5 Si at 2.32 to 2.87 Å and 1 Sn at 2.70 Å. A 4-fold site of Si is empty, 1.38 Å from the Si, 2.62 Å from the Sn and 1.39 Å from the Si."}}, {"method": "HSE06, with r²SCAN's change to the finer mesh in its energy", "charge": -1, "stable_for_fermi_levels_eV": [1.12, 1.14], "net_spin_μB": 1, "structure": "One Si lies between the sites, with 5 Si at 2.27 to 2.80 Å. One Si lies between the sites, with 5 Si at 2.28 to 2.86 Å. One Sn lies on a 4-fold site of Si, with 5 Si at 2.54 to 3.01 Å. A 4-fold site of Si is empty, 1.36 Å from the Si, 1.33 Å from the Si and 3.88 Å from the Sn. Its largest moments, in μB, are 0.18 on Si and 0.12 on Si.", "energy_eV": {"HSE06": -6022.42}, "of_which_Kumagai_Oba_correction_eV": -0.003, "nearest_atoms": ["Si 1.56 0.40 0.86", "Si -0.15 0.39 -0.86", "Sn -2.08 -1.77 -0.01", "Si 2.15 2.49 1.51", "Si -0.81 2.48 -1.47", "Si -0.60 -0.33 1.53", "Si 2.06 -0.46 -1.41", "Si -0.58 -3.22 -1.46", "Si -3.52 -0.26 -1.47", "Si -3.53 -3.23 1.49", "Si 3.47 1.03 2.82", "Si -2.13 1.06 -2.82", "Si 3.40 -1.75 0.02", "Si 0.70 -1.78 -2.79", "Si 0.70 -1.79 2.80"], "next_state_found": {"method": "HSE06, with r²SCAN's change to the finer mesh in its energy", "higher_by_eV": {"HSE06": 0.13}, "net_spin_μB": 1, "structure": "One Si lies between the sites, with 5 Si at 2.28 to 2.88 Å and 1 Sn at 2.67 Å. One Si lies between the sites, with 5 Si at 2.28 to 2.88 Å and 1 Sn at 2.67 Å. One Sn lies on a 4-fold site of Si, with 5 Si at 2.52 to 2.67 Å. A 4-fold site of Si is empty, 1.38 Å from the Si, 1.37 Å from the Si and 2.52 Å from the Sn. Its largest moments, in μB, are 0.16 on Si and 0.16 on Si."}}, {"method": "HSE06, with r²SCAN's change to the finer mesh in its energy", "charge": -2, "stable_for_fermi_levels_eV": null, "net_spin_μB": 0, "structure": "One Si lies between the sites, with 5 Si at 2.25 to 2.76 Å. One Si lies between the sites, with 5 Si at 2.26 to 2.84 Å. One Sn lies on a 4-fold site of Si, with 5 Si at 2.55 to 3.03 Å. A 4-fold site of Si is empty, 1.39 Å from the Si, 1.31 Å from the Si and 3.87 Å from the Sn.", "energy_eV": {"HSE06": -6021.016}, "of_which_Kumagai_Oba_correction_eV": 0.167}], "search": {"charges_tried": [-2, -1, 0, 1, 2, 3, 4], "r2SCAN_relaxations_in_the_small_cell": 430, "r2SCAN_relaxations_in_the_main_cell": 35, "HSE06_relaxations": 17}, "host_crystal": {"lattice": "relaxed in r²SCAN", "primitive_cell_Å": ["0.0000 2.7221 -2.7221", "-2.7221 -2.7221 0.0000", "0.0000 2.7221 2.7221"], "atoms_Å": ["Si -2.0415 0.6805 -2.0416", "Si -0.6805 2.0416 2.0416"], "static_permittivity_in_r2SCAN_xx_yy_zz": [11.7, 11.7, 11.7], "supercells": {"small": {"atoms": 64, "nearest_image_Å": 10.9}, "main": {"atoms": 216, "nearest_image_Å": 16.3, "matrix": [[-3, -6, -3], [-3, 0, 3], [-3, 0, -3]], "k_point": [0.23, -0.23, -0.25]}, "large": {"atoms": 512, "nearest_image_Å": 21.8}}}, "run_times": ["search of many r²SCAN relaxations, four at a time, in the small cell, 11 runs (64 to 65 atoms): 469 to 1,497 s each on 16 vCPUs (AMD EPYC).", "r²SCAN relaxation, in the main cell, 36 runs: 70 to 484 s each on 8 vCPUs (AMD EPYC, Intel Xeon).", "HSE06 band edges, in the primitive cell (2 atoms): 7 s on 32 vCPUs (AMD EPYC).", "r²SCAN band edges, in the primitive cell, 2 runs (2 atoms): 6 to 14 s each on 32 vCPUs (AMD EPYC).", "HSE06 relaxation, in the main cell, 18 runs: 7 to 30 s each on one H100.", "r²SCAN single point, in the main cell on 2×2×2 k-points, 26 runs: 86 to 317 s each on 16 vCPUs (AMD EPYC, Intel Xeon).", "r²SCAN single point, in the main cell, 12 runs: 62 to 178 s each on 8 vCPUs (AMD EPYC, Intel Xeon).", "r²SCAN relaxation, in the large cell: 113 s on 32 vCPUs (AMD EPYC).", "r²SCAN relaxation, in the large cell, 4 runs: 8 to 25 s each on one H100."]}